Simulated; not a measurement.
{"formula": "YNiRuGe2", "space_group": "I-4m2", "property": "electric field gradients and quadrupole couplings", "method": {"name": "r²SCAN", "program": "our DFT code", "known_error": "In our tests on 74 crystals, 83 quadrupole couplings of various elements lay typically 10% from the measured ones, and within 25% four times in five, though small ones can be far off."}, "notes": ["The gradients are for atoms at rest. Vzz is the tensor's principal value of largest size. A coupling is the size of eQVzz/h, for the isotope's tabulated quadrupole moment Q (Stone, IAEA, INDC(NDS)-0833, 2021).", "The gradient at Ni is less sure than the known error says. In our repeats of gradients over 0.3 × 10²¹ V/m² that passed our other checks, our DFT code's and VASP's sizes differed by over a quarter at 17 of 48 sites of Ni and 12 of 44 of Ir, against 4% of all others."], "caution": "Some of these results are doubtful; see the notes after them.", "values": {"sites": {"Y": {"Vzz_1e21_V_per_m2": -3.12, "asymmetry": 0.0}, "Ni": {"Vzz_1e21_V_per_m2": -1.36, "asymmetry": 0.0, "isotope": "61Ni", "quadrupole_coupling_size_MHz": 5.32, "highest_NQR_line_MHz": 2.66}, "Ru": {"Vzz_1e21_V_per_m2": -4.14, "asymmetry": 0.0, "isotope": "101Ru", "quadrupole_coupling_size_MHz": 46.0, "highest_NQR_line_MHz": 13.8}, "Ge": {"Vzz_1e21_V_per_m2": -6.25, "asymmetry": 0.64, "Vzz_axis": "at right angles to c", "isotope": "73Ge", "quadrupole_coupling_size_MHz": 29.6, "highest_NQR_line_MHz": 4.77}}}, "structure": {"cell": {"a": 4.013, "c": 10.362}, "sites": [["Y", "2a", 0, 0, 0], ["Ni", "2c", 0, 0.5, 0.25], ["Ru", "2d", 0, 0.5, 0.75], ["Ge", "4e", 0, 0, 0.3764]], "relaxed_in": "r²SCAN", "starting_structure": "a calculated one, made by putting other elements into a structure from the Materials Project or the Crystallography Open Database and relaxing it with the learned potential PET-OMat"}, "ground_state": {"method": "r²SCAN", "program": "our DFT code", "energy_above_hull_meV_per_atom": 26, "magnetic_order": "none"}, "notes_on_the_results": {"notes": ["By Löwdin's projections, Ge's p orbital along the axis of Vzz holds 1.06 electrons, and the two across it 1.00 each on average. These counts move charge from anions to cations, so they compare only between sites with like neighbours, and to about 0.03 electron. In our tests an imbalance of under 0.2 electron followed the gradient poorly.", "At Y, Ni and Ru, a coarser mesh of k-points may change the gradient by up to a quarter, or by 0.04 × 10²¹ V/m² where it is small."]}, "run_times": {"this_property": ["Our DFT code, r²SCAN single point with electric field gradients, 2 runs (5 atoms): 29 s (2,304 k-points) and 52 s (4,800 k-points) on 4 vCPUs (AMD EPYC).", "Our DFT code, r²SCAN single point (5 atoms, 1,125 k-points): 22 s on 4 vCPUs (AMD EPYC).", "Together these used 6.9 vCPU-minutes."]}}